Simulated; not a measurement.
{"formula": "Al2SbAs", "space_group": "P-4m2", "property": "a dopant's or impurity's charge states, levels and formation energy", "of": {"defect": "Ge on Al's site"}, "series": ["Guests on Al's site in Al2SbAs (P-4m2)", "Ge on Al's site in different crystals"], "results": {"r²SCAN+rVV10": {"method": {"name": "r²SCAN+rVV10 supercell at one k-point, searched from several starting structures in PBEsol, corrected for its size, and set against HSE06's band edges, with the energies of the states that are stable or nearly so from a larger supercell of 96 atoms at four k-points", "program": "VASP 6.6.1 for the supercells and the alignment of the band edges, and our DFT code for the host's permittivities, gap in HSE06 and competing phases, with our own scripts for the search, the relaxations and the size correction", "known_error": "As it's run here, 16 levels of single donors were 0.12 eV from measured ones on average, or 39% of their mean depth. It gave no value for 4 more, which may be the harder ones. The tests of the method as it's run here weren't blind: the calculation, and our rules for which values count, were refined after results on those cases had been seen, though nothing was fitted to them. With earlier builds and no larger supercell, a blind test missed our pass mark on 20 donors, whose depths were 0.15 eV from measured ones on average (75% of the mean depth). Formation energies were checked only for 8 interstitial 3d metals in Si, and were 0.43 eV (16%) from measured ones on average, and mostly too low.", "formation_energies": "They are VASP's, all raised by 0.01 eV, which is our DFT code's difference from it on single points at a charge of +1, each with its own elements. That is because VASP's PAW files here are lighter."}, "values": {"host_band_gap_in_HSE06_eV": 1.33, "stable_charges": [1, 0], "further_charges_may_be_stable": true, "transition_levels": [{"charges": "+1/0", "above_valence_band_eV": null, "below_conduction_band_eV": null}], "formation_energy_with_fermi_level_at_valence_band_top_eV": {"+1": 0.01, "0": null, "-1": 2.71}, "formation_energy_with_fermi_level_in_mid_gap_eV": 0.68, "growth_for_these_energies": {"favours_the_defect": "most", "chemical_potentials_from_elements_at_0_K_eV": {"Ge": 0.0, "Al": -0.48}, "in_equilibrium_with": ["the phases into which the crystal would decompose, in its place", "elemental Ge", "elemental Sb", "solid AlSb from the Materials Project"]}, "unpaired_electrons": {"+1": 0, "0": 1}}, "bader_charges": {"method": "Bader's partition of r²SCAN+rVV10's density in our DFT code, on VASP's structures and spins, in units of e. They are usually much smaller than formal charges.", "by_the_cell's_charge": {"+1": {"guest": 0.29, "atom_that_it_replaces": 1.99, "nearest_neighbours": [{"element": "Sb", "count": 2, "mean_charge": -1.29, "in_the_perfect_crystal": -1.91}, {"element": "As", "count": 2, "mean_charge": -1.54, "in_the_perfect_crystal": -2.06}]}}}, "second_code": {"method": "Our DFT code repeated the stable states in r²SCAN+rVV10 as single points on VASP's structures and spins, with its own PAW files and its own energies of the elements. It then searched each for a lower electronic state, with the spin free and the atoms held. The structures, the band edges, any change in a larger supercell and any hydrogen-like estimate are taken from the first calculation, so those aren't checked. For a localised carrier only the closed shell at its structure was repeated, since its energy is taken from that.", "formation_energy_from_the_elements_in_mid_gap": {"VASP_eV": 1.14, "dft_eV": 1.15, "difference_as_percent": 1.2}, "search_by_charge": {"+1": "It found no state more than 0.05 eV lower."}}}, "HSE06": {"method": {"name": "HSE06 supercell at one k-point, with the atoms relaxed from where r²SCAN+rVV10 left them after a search in PBEsol, and corrected for its size, with r²SCAN+rVV10's changes of energy in a larger supercell of 96 atoms at four k-points", "program": "Our DFT code, after the semilocal runs in VASP 6.6.1, with our own scripts for the search, the relaxations and the size correction", "known_error": "As it's run here, 19 levels of single donors were 0.10 eV from measured ones on average, or 32% of their mean depth. It gave no value for 1 more, which may be the harder ones. The tests of the method as it's run here weren't blind: the calculation, and our rules for which values count, were refined after results on those cases had been seen, though nothing was fitted to them. With an earlier build of VASP, no larger supercell and the atoms held, a blind test missed our pass mark on 20 donors, whose depths were 0.13 eV from measured ones on average (59% of the mean depth)."}, "values": {"host_band_gap_eV": 1.34, "stable_charges": [1, 0], "further_charges_may_be_stable": true, "transition_levels": [{"charges": "+1/0", "above_valence_band_eV": 1.3, "below_conduction_band_eV": 0.05}]}}, "DD-RSH-CAM": {"method": {"name": "DD-RSH-CAM supercell at one k-point, with the atoms relaxed from where r²SCAN+rVV10 left them after a search in PBEsol, and corrected for its size, with r²SCAN+rVV10's changes of energy in a larger supercell of 96 atoms at four k-points", "program": "Our DFT code, after the semilocal runs in VASP 6.6.1, with our own scripts for the search, the relaxations and the size correction", "known_error": "As it's run here, 20 levels of single donors were 0.15 eV from measured ones on average, or 50% of their mean depth, and mostly too deep. The tests of the method as it's run here weren't blind: the calculation, and our rules for which values count, were refined after results on those cases had been seen, though nothing was fitted to them. With an earlier build of VASP, no larger supercell and the atoms held, a blind test missed our pass mark on 17 donors, whose depths were 0.19 eV from measured ones on average (79% of the mean depth)."}, "values": {"host_band_gap_eV": 1.42, "stable_charges": [1, 0], "further_charges_may_be_stable": true, "transition_levels": [{"charges": "+1/0", "above_valence_band_eV": 1.34, "below_conduction_band_eV": 0.08}]}}}, "formation_energy_from_the_elements_in_mid_gap": {"about": "The guest comes from its element at 0 K, and any atom that it replaces returns to its own, so no compound limits their chemical potentials. The Fermi level is in the middle of HSE06's gap, and each method has its own lowest charge there. The elements have r²SCAN's structures and magnetic orders in each method, but for weak moments and moves worth under 0.05 eV, and any change that r²SCAN found in a larger supercell is added in each. Unless it's noted otherwise, the r²SCAN and rev-vdW-DF2 values are VASP's, shifted by our DFT code's difference from it on single points in r²SCAN. The HSE06 value comes from the same code and supercells as its levels, with no dispersion forces. The rev-vdW-DF2 value comes from single points in VASP on r²SCAN's structures and spins, at each charge within 0.5 eV of the lowest in r²SCAN. HSE06's and rev-vdW-DF2's formation energies haven't been checked against measurements.", "r²SCAN+rVV10": {"program": "VASP, shifted towards our DFT code", "charge": 1, "energy_eV": 1.15}, "HSE06": {"program": "our DFT code", "charge": 1, "energy_eV": 1.2, "by_charge_with_fermi_level_at_valence_band_top_eV": {"+1": 0.53, "0": 1.83}}, "rev-vdW-DF2": {"program": "VASP, shifted towards our DFT code", "charge": 1, "energy_eV": 1.03}, "agreement": {"on_the_sign": "they agree", "spread_eV": 0.17, "spread_as_percent_of_the_mean_size": 15}}, "explaining_quantities": {"about": "These are for the first supercell, and the charges that came out stable, except those whose energy is only an estimate. Each functional relaxes from the last one's structure, and stops once it's predicted to gain under 8 meV more (16 in r²SCAN, after its first step), so distances may be a few hundredths of an Å off its own minimum, or still the last one's. One k-point can split bonds that should be equal, by as much as 6% for a soft centre in a narrow gap, and so a splitting of that size doesn't show a real distortion. A guest's move off its site may be false too. Orbitals are Kohn–Sham ones at the supercell's one k-point, which misses the band edges, and count from that functional's own valence-band top with no correction for the cell's charge, so they aren't transition levels. The nearest atoms needn't all be bonded.", "host_band_edges_on_r²SCAN+rVV10's_structure_with_the_mean_potentials_aligned": {"r²SCAN+rVV10": {"valence_band_top_eV": 0.0, "conduction_band_bottom_eV": 1.02}, "HSE06": {"conduction_band_bottom_eV": 1.08}}, "host_static_permittivity_in_r²SCAN_principal_values": [11.1, 11.1, 11.2], "r²SCAN+rVV10": {"moments_and_shares": "within VASP's atomic spheres", "nearest_atoms_of_the_replaced_atom_Å": {"As": [2.49, 2.5], "Sb": [2.63, 2.63]}, "by_charge": {"+1": {"no_atom_moved_in_this_functional": true, "nearest_atoms_Å": {"As": [2.51, 2.51], "Sb": [2.62, 2.63]}, "guest_off_its_site_Å": 0.04, "largest_move_of_a_host_atom_Å": 0.04, "the_cell's_moment_μB": 0, "highest_filled_orbital": {"eV": -0.37, "percent_on_the_guest": 1}, "lowest_empty_orbital": {"eV": 1.17, "percent_on_the_guest": 27}}, "0": {"is_settled": false, "nearest_atoms_Å": {"As": [2.59, 2.6], "Sb": [2.67, 2.67]}, "guest_off_its_site_Å": 0.07, "largest_move_of_a_host_atom_Å": 0.15, "percent_of_the_trapped_carrier_on_the_guest": 27}}}, "HSE06": {"moments_and_shares": "Hirshfeld's and Voronoi's, in our DFT code", "nearest_atoms_of_the_replaced_atom_Å": {"As": [2.5, 2.5], "Sb": [2.62, 2.62]}, "by_charge": {"+1": {"nearest_atoms_Å": {"As": [2.5, 2.5], "Sb": [2.62, 2.62]}, "guest_off_its_site_Å": 0.03, "largest_move_of_a_host_atom_Å": 0.05, "the_cell's_moment_μB": 0, "highest_filled_orbital": {"eV": -0.41, "percent_on_the_guest": 0}, "lowest_empty_orbital": {"eV": 1.58, "percent_on_the_guest": 11}}, "0": {"nearest_atoms_Å": {"As": [2.59, 2.6], "Sb": [2.66, 2.66]}, "guest_off_its_site_Å": 0.05, "largest_move_of_a_host_atom_Å": 0.13, "the_cell's_moment_μB": 1, "moment_on_the_guest_μB": 0.14, "highest_filled_orbital": {"eV": 1.04, "percent_on_the_guest": 15}, "lowest_empty_orbital": {"eV": 1.59, "percent_on_the_guest": 12}}}}, "DD-RSH-CAM": {"moments_and_shares": "Hirshfeld's and Voronoi's, in our DFT code", "nearest_atoms_of_the_replaced_atom_Å": {"As": [2.5, 2.5], "Sb": [2.62, 2.62]}, "by_charge": {"+1": {"no_atom_moved_in_this_functional": true, "nearest_atoms_Å": {"As": [2.51, 2.52], "Sb": [2.62, 2.62]}, "guest_off_its_site_Å": 0.04, "largest_move_of_a_host_atom_Å": 0.04, "the_cell's_moment_μB": 0, "highest_filled_orbital": {"eV": -0.42, "percent_on_the_guest": 0}, "lowest_empty_orbital": {"eV": 1.67, "percent_on_the_guest": 10}}, "0": {"no_atom_moved_in_this_functional": true, "nearest_atoms_Å": {"As": [2.58, 2.59], "Sb": [2.65, 2.66]}, "guest_off_its_site_Å": 0.04, "largest_move_of_a_host_atom_Å": 0.12, "the_cell's_moment_μB": 1, "moment_on_the_guest_μB": 0.14, "highest_filled_orbital": {"eV": 1.07, "percent_on_the_guest": 14}, "lowest_empty_orbital": {"eV": 1.71, "percent_on_the_guest": 10}}}}}, "structure": {"host": {"relaxed_in": "r²SCAN+rVV10", "relaxed_by": "our DFT code", "cell": {"a": 4.179, "c": 5.918}, "sites": [["Al", "2g", 0, 0.5, 0.2691], ["Sb", "1a", 0, 0, 0], ["As", "1c", 0.5, 0.5, 0.5]], "starting_structure": "an ordered model of a disordered alloy, made by putting other elements into a structure from the Materials Project or the Crystallography Open Database and relaxing it with the learned potential PET-OMat"}, "defect_in_r²SCAN+rVV10": {"supercell_vectors_Å": [[-4.179, -8.358, -5.918], [4.179, -8.358, 5.918], [-8.358, 4.179, 5.918]], "the_16_nearest_atoms_from_the_guest_by_charge_Å": {"+1": [["As", -2.07, 0.0, 1.41], ["As", 2.08, 0.0, 1.41], ["Sb", 0.0, 2.12, -1.55], ["Sb", 0.0, -2.12, -1.55], ["Al", -2.07, 2.12, 2.77], ["Al", -2.07, -2.12, 2.77], ["Al", 2.07, -2.12, 2.77], ["Al", 2.07, 2.12, 2.77], ["Al", 4.18, 0.0, 0.01], ["Al", -4.19, 0.01, 0.03], ["Al", -0.01, -4.2, 0.08], ["Al", 0.0, 4.21, 0.08], ["Al", -2.12, 2.06, -3.16], ["Al", -2.12, -2.06, -3.16], ["Al", 2.11, 2.08, -3.16], ["Al", 2.11, -2.07, -3.17]], "0, not settled": [["As", -2.23, 0.0, 1.32], ["As", 2.24, 0.01, 1.33], ["Sb", 0.01, 2.08, -1.67], ["Sb", 0.01, -2.08, -1.68], ["Al", -2.1, -2.09, 2.65], ["Al", -2.11, 2.09, 2.65], ["Al", 2.11, -2.08, 2.67], ["Al", 2.11, 2.09, 2.67], ["Al", 0.03, -4.16, -0.05], ["Al", -0.01, 4.16, -0.05], ["Al", -4.27, 0.0, -0.07], ["Al", 4.27, 0.01, -0.07], ["Al", -2.1, 2.08, -3.26], ["Al", -2.11, -2.07, -3.26], ["Al", 2.1, -2.07, -3.26], ["Al", 2.11, 2.08, -3.27]]}}}, "notes": {"on all the methods": ["Charges from +1 to −1 were calculated, in a supercell of 48 atoms whose images lie 11.1 Å apart. There, at one mean-value k-point, away from Γ, VASP relaxed 32 defect structures with PBEsol, and then, with r²SCAN+rVV10, the best at each charge that the defect held. A relaxation stops, often at its first step in the second functional, once it is predicted to gain under 4 meV more in the first or 8 meV in the second (16 after its first step), and that gain is counted. One that runs out of steps may have up to 50 meV left. The size correction (after Kumagai and Oba) uses a static permittivity of 11.1 to 11.2 by axis. Of the structures in PBEsol, 20 began from random distortions, at charges of +1, 0 and −1. Where PBEsol left other forms near the best there, the lowest few were relaxed in r²SCAN+rVV10 too. That stage found no clearly lower state that is counted.", "Only the nearest neighbours are listed, so longer bonds may be left out.", "Every value leaves out spin–orbit coupling, which in r²SCAN+rVV10 narrows the host's gap by 0.17 eV (17%).", "The host was relaxed with its symmetry kept. On a coarser k-mesh that both codes took, VASP's gap with the supercell's PAW files differs from our DFT code's in HSE06 by +0.025 eV (+1.9%), and in DD-RSH-CAM by +0.101 eV (+7.2%). The conduction-band bottom is set by our DFT code's gap, so depths below it from VASP's cells would change by as much against VASP's own.", "DD-RSH-CAM's share of exact exchange comes from the electronic permittivity in r²SCAN, and wasn't made self-consistent. Fitted to the screening in the random-phase approximation on r²SCAN's bands, its inverse range is 1.17 Å⁻¹.", "The search can still miss a lower structure. In 91 settled defects of a random sample, twelve further random starting structures at each charge that they held lowered the least energy at some Fermi level by over 0.1 eV in 11, in r²SCAN's first supercell. The median of those falls was 0.4 eV (17% of the gap), and the largest 1.9 eV. Counting unstable charges too, 27 of 424 states fell by over 0.1 eV. This record's values include no such further random structures.", "To scale any error here, 0.1 eV is 7.5% of this crystal's gap in HSE06. The tests and other runs of ours that the methods' notes cite mostly used earlier builds of the programs."], "on r²SCAN+rVV10": ["Aligned by the mean electrostatic potential, HSE06's valence-band top lies 0.25 eV below r²SCAN+rVV10's, and its conduction-band bottom 0.06 eV above r²SCAN+rVV10's, whose gap is 1.02 eV with the supercell's settings. Unless it is said below, a deep level stays put while those edges move, so its depth changes by that edge's shift.", "With r²SCAN+rVV10, VASP also relaxed the states that are stable or nearly so in a larger supercell, of 96 atoms whose images lie 14.5 Å apart, and corrected them likewise. That changed their energies by −0.01 eV at +1, 0.00 eV at 0, +0.07 eV at 0 with the electron trapped and +0.06 eV at −1. In that cell they and the perfect crystal were last relaxed with four k-points in place of one, which by itself changed their energies by up to 0.15 eV, except that a state with a trapped or a widely spread carrier kept one, and takes that change from a state without it. The results include those changes, while the structures and the relaxation that follows a capture are the first cell's. Any other charge takes the change of the nearest one that was repeated without a trapped carrier. Counting from the valence-band top, the first cell alone gave (+1/0) at 1.04 eV. Not all of that is settled.", "It isn't known whether the defect can turn negative.", "At a charge of +1, it has 2 As at 2.51 Å and 2 Sb at 2.63 Å, where Al had 2 As at 2.50 Å and 2 Sb at 2.63 Å. At a charge of 0 the defect has the localised electron. 27% of its orbital is on one Ge, with 33% in all on two As and 13% in all on two Sb nearby. The Ge's 2 bonds to As, of 2.51 Å, lengthen by 0.09 Å, and its 2 bonds to Sb, of 2.63 Å, lengthen by 0.04 Å.", "These energies put the crystal 37 meV per atom above its competing phases of other formulas, so it is taken as level with them, which narrows the chemical potentials' range or fixes them.", "The following capture's numbers are only for information, and aren't settled, since the energy of one of its two charges isn't. At a charge of 0 the defect can capture a hole from the valence-band top, which frees 1.12 eV. The atoms then move, by 2.9 amu^½ Å in mass-weighted distance, and give 0.25 eV to phonons, so the emission peaks at 0.87 eV. Of that relaxation, 0.03 eV is the correction for the cell's size, mostly for the ions' polarisation beyond it. The motion and its forces are only those within the cell. By the forces that set off that motion, the phonons' mean energy is 25 meV, and so the Huang–Rhys factor is 9.8. That makes the band 0.19 eV wide at half its height in the cold, and 0.28 eV at 300 K. The two states' parabolas cross 0.77 eV up, which is the classical barrier to capture without light. Any error in HSE06's gap passes into these energies.", "At a charge of 0 the electron is loosely trapped. In our tests such ones came out up to 1.1 eV deeper than in HSE06, so that charge's energy and levels aren't settled.", "These numbers aren't settled, and are only for information. With the Fermi level at the valence-band top, the formation energy came out at 1.13 eV at a charge of 0. A localised carrier's energy is from an orbital of the distorted cell without it, and moves with its band edge from r²SCAN to HSE06. Counted from the valence-band top, the runs put the level (+1/0) at 1.12 eV.", "The chemical potentials rest on energies at 0 K in r²SCAN+rVV10, by our DFT code, of the elements, the host and any competing phases, each relaxed within its symmetry and searched for lower magnetic states in small cells. Those phases were picked from lists of known and predicted crystals by earlier calculations and learned potentials' estimates, so one may have been missed. Unmeasured cells that seem to be only the host with a little of the guest weren't counted."], "on HSE06": ["Our DFT code then relaxed the perfect cell and four of the defect's structures in HSE06, on the same lattice but without dispersion forces. The perfect cell's atoms moved by up to 0.01 Å, which gained 0.01 eV, and the defect's structures were given the same moves beforehand. The valence-band top and the gap of 1.34 eV are HSE06's by our DFT code for the crystal's own cell, whose atoms were relaxed likewise, but on a k-mesh and with its symmetry kept. That widened the gap by 0.01 eV.", "At each structure's end our DFT code searched for a lower electronic state, with the net spin free. The atoms were held in that search, so it can miss a state that is lower only once they have moved. For the states that count it found none more than 0.03 eV lower.", "With r²SCAN+rVV10, VASP also relaxed the states that are stable or nearly so in a larger supercell, of 96 atoms whose images lie 14.5 Å apart, and corrected them likewise. That changed their energies by −0.01 eV at +1, +0.07 eV at 0 and +0.06 eV at −1. In that cell they and the perfect crystal were last relaxed with four k-points in place of one, which by itself changed their energies by up to 0.15 eV, except that a state with a trapped or a widely spread carrier kept one, and takes that change from a state without it. HSE06 wasn't run in that cell, and its energies at those charges are given the same changes. Any other charge takes the change of the nearest one that was repeated without a trapped carrier. Where its own electron is spread and not trapped, that state takes the change of the one without it.", "As the Fermi level rises through the gap, the defect's charge goes from +1 to 0. (+1/0) lies 1.30 eV above the valence-band top and 0.05 eV below the conduction-band bottom. No negative state was found to be stable in the gap (but no starting structure put a second electron into the first one's distortion).", "Counting from the valence-band top, the study from r²SCAN+rVV10's energies, in HSE06's gap of 1.33 eV on r²SCAN's structure, has (+1/0) at 1.12 eV. That study's energy at a charge of 0 isn't plain r²SCAN's, whose self-interaction tends to spread a carrier. The trapped electron's energy is taken from its orbital, as calculated in the same structure without that carrier. Not all of that study's levels are settled.", "At a charge of +1, it has 2 As at 2.50 Å and 2 Sb at 2.62 Å, where Al had 2 As at 2.50 Å and 2 Sb at 2.62 Å. At a charge of 0, with one unpaired electron and 57% of the atoms' spin on two As, one Ge and two Sb, it has 2 As at 2.59 Å and 2 Sb at 2.66 Å, where Al had 2 As at 2.50 Å and 2 Sb at 2.62 Å.", "The defect's own relaxation in HSE06 gained 0.00 eV at +1, 0.01 eV at 0 and 0.01 eV at −1."], "on DD-RSH-CAM": ["Our DFT code then relaxed the perfect cell and four of the defect's structures in DD-RSH-CAM, on the same lattice but without dispersion forces. The perfect cell's atoms moved by up to 0.01 Å, which gained 0.00 eV, and the defect's structures were given the same moves beforehand. The valence-band top and the gap of 1.42 eV are DD-RSH-CAM's by our DFT code for the crystal's own cell, whose atoms were relaxed likewise, but on a k-mesh and with its symmetry kept. That widened the gap by 0.01 eV. DD-RSH-CAM's share of exact exchange falls from 100% at short range to 11% at long range, which is the inverse of the crystal's electronic permittivity, and is half way between at 0.4 Å.", "At each structure's end our DFT code searched for a lower electronic state, with the net spin free. The atoms were held in that search, so it can miss a state that is lower only once they have moved. For the states that count it found none more than 0.03 eV lower.", "With r²SCAN+rVV10, VASP also relaxed the states that are stable or nearly so in a larger supercell, of 96 atoms whose images lie 14.5 Å apart, and corrected them likewise. That changed their energies by −0.01 eV at +1, +0.07 eV at 0 and +0.06 eV at −1. In that cell they and the perfect crystal were last relaxed with four k-points in place of one, which by itself changed their energies by up to 0.15 eV, except that a state with a trapped or a widely spread carrier kept one, and takes that change from a state without it. DD-RSH-CAM wasn't run in that cell, and its energies at those charges are given the same changes. Any other charge takes the change of the nearest one that was repeated without a trapped carrier. Where its own electron is spread and not trapped, that state takes the change of the one without it.", "As the Fermi level rises through the gap, the defect's charge goes from +1 to 0. (+1/0) lies 1.34 eV above the valence-band top and 0.08 eV below the conduction-band bottom. No negative state was found to be stable in the gap (but no starting structure put a second electron into the first one's distortion).", "Counting from the valence-band top, the study from r²SCAN+rVV10's energies, in HSE06's gap of 1.3 eV, has (+1/0) at 1.12 eV. That puts (+1/0) 0.22 eV below HSE06's conduction-band bottom. That study's energy at a charge of 0 isn't plain r²SCAN's, whose self-interaction tends to spread a carrier. The trapped electron's energy is taken from its orbital, as calculated in the same structure without that carrier. Not all of that study's levels are settled.", "At a charge of +1, it has 2 As at 2.51 Å and 2 Sb at 2.62 Å, where Al had 2 As at 2.50 Å and 2 Sb at 2.62 Å. At a charge of 0, with one unpaired electron and 53% of the atoms' spin on one Ge, two As and two Sb, it has 2 As at 2.58 Å and 2 Sb at 2.66 Å, where Al had 2 As at 2.50 Å and 2 Sb at 2.62 Å.", "The defect's own relaxation in DD-RSH-CAM gained 0.00 eV at +1, 0.00 eV at 0 and 0.00 eV at −1."]}, "run_times": ["HSE06 single point, with a search for lower states, in our DFT code (48 atoms): 80 s on 8 vCPUs (AMD EPYC).", "HSE06 relaxation, with a search for lower states, in our DFT code, 5 runs (48 atoms): 55 to 674 s each on 8 vCPUs (AMD EPYC, Intel Xeon).", "HSE06 band edges of the host in our DFT code (4 atoms): 5 s on 16 vCPUs (AMD EPYC).", "HSE06 relaxation of the host's own cell in our DFT code (4 atoms): 9 s on 8 vCPUs (AMD EPYC).", "HSE06 band edges of the host in our DFT code (4 atoms): 7 s on 8 vCPUs (AMD EPYC).", "DD-RSH-CAM single point, with a search for lower states, in our DFT code (48 atoms): 116 s on 8 vCPUs (AMD EPYC).", "DD-RSH-CAM relaxation, with a search for lower states, in our DFT code, 5 runs (48 atoms): 111 to 1,069 s each on 8 vCPUs (AMD EPYC, Intel Xeon).", "DD-RSH-CAM band edges of the host in our DFT code (4 atoms): 6 s on 16 vCPUs (AMD EPYC).", "DD-RSH-CAM relaxation of the host's own cell in our DFT code (4 atoms): 16 s on 8 vCPUs (Intel Xeon).", "DD-RSH-CAM band edges of the host in our DFT code (4 atoms): 11 s on 8 vCPUs (AMD EPYC).", "HSE06 single point of a reference in our DFT code, 2 runs (1 to 2 atoms): 11 to 16 s each on 8 vCPUs (AMD EPYC).", "r²SCAN+rVV10 single point, with a search for lower states, in our DFT code, 3 runs (48 atoms): 30 to 64 s each on 8 vCPUs (AMD EPYC).", "r²SCAN+rVV10 single point of a reference in our DFT code, 2 runs (1 to 2 atoms): 4 to 8 s each on 8 vCPUs (AMD EPYC, Intel Xeon)."]}